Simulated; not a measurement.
{"step": "Mo(C2H5)Br3* + H* → MoBr3* + C2H6*", "face": "Mo(110)", "about": "Part of a network of reactions for the thermal atomic layer deposition of Mo on itself. The slab was cut from the crystal at rev-vdW-DF2's lattice (a = 3.149 Å), and is 6.7 Å thick, with its lowest 50% of atoms held. In rev-vdW-DF2's tests of this slab with Cl, CO and an adatom, a finer k-mesh than the energies' moved an energy of adsorption by up to 0.03 eV (1.5%), a wider cell (where the site was the same) by 0.02 eV (0.8%), and more held layers by 0.02 eV (0.9%), where the percentages are of those energies' mean size. ", "method": "Plane-wave PAW DFT in our DFT code. rev-vdW-DF2 made the structures and vibrations, from starts that learned potentials proposed, and r²SCAN+rVV10, optB88-vdW and RPBE are single points on those structures. optB88-vdW is close kin to rev-vdW-DF2, so their agreement shows little, and RPBE has no dispersion, so it binds large fragments too weakly. A star marks what is adsorbed. Each fragment is alone in its cell on a clean face, where a film that grows is crowded and rough. Energies are electronic, with no zero-point energy unless they say so. The slab is Mo64, with its lowest 32 atoms held, in a cell of 1.12 nm² by 25 Å, with a dipole correction. Its k-mesh is 2×2 shifted for structures and 3×3 for energies, which are extrapolated from a Gaussian smearing of 0.2 eV. Each energy had a search for lower electronic states. rev-vdW-DF2's also tested for a magnet, and the other methods have spin only where it found one. Wavenumbers are with the slab held still, so by the reduced mass the stretch of a bond to one of its atoms is too low, by up to about half where that atom is much the lighter. Reactants and products are each at their lowest found, and apart, from runs that aren't among those timed here. Atoms count as bonded within 1.22 times the sum of their covalent radii plus 0.1 Å, and hollows of different stacking aren't told apart.", "search": "The learned potential PET-MAD began 18 scans and 40 guesses with the bonds half made, and refined the lowest, which it also tried at 24 other places. Another learned potential climbed from 32 copies of the lowest tops. DFT tried 3 of the lowest paths, and a lower one may exist. Moves between sites and conformers are taken to be faster than the step. One calculator jumped between all these structures, which is the likely cause of any warning on its trajectory's energy.", "known_errors": ["Against 15 barriers of small molecules on Ru, Rh, Ir and NiAl, derived from measurements (three are those of functionals that match molecular beams, one of them RPBE), the mean absolute error was 0.41 eV (46% of the mean size) in rev-vdW-DF2, 0.50 (55%) in r²SCAN+rVV10, 0.35 (39%) in optB88-vdW and 0.16 (18%) in RPBE. On average rev-vdW-DF2 put the 7 from the gas 0.56 eV (77%) too low, the 5 splittings on the surface 0.29 eV (31%) too low and the 3 recombinations 0.28 eV (22%) too high. In rev-vdW-DF2, 29 differences between them of over 0.2 eV (0.87 on average) were 58% off, and 86% had the right sign. So rev-vdW-DF2 missed our pass mark (0.2 eV and 25%, with differences under 50% off and 85% right in sign). RPBE met it. Trends between faces are barely tested. No measured case had a halogen, a precursor or a large ligand, or was on Mo or a silicide.", "In all 26 whole reactions that were checked against tabulated enthalpies (of metal halides, carbonyls and RuO₄), all four methods put the way from the gaseous precursor to the film too far uphill, by a mean 1.6 to 1.9 eV a molecule (47% to 57% of the mean size). Their spread doesn't show this error, and how it's shared among the steps is unknown.", "A random 162 steps were searched again on PET-MAD alone, about three times as hard and from another seed. In rev-vdW-DF2 its top was over 0.1 eV lower (about 14% of a typical barrier) in 24, and that much higher in 11. Only 10 of the lower ones were converged saddles that lead to the products, and those were at most 0.5 eV lower.", "As a test of the program alone, VASP made r²SCAN+rVV10 single points on the same structures for 1099 steps of smaller fragments without spin. Its barriers differed from our DFT code's by a mean 0.004 eV (0.6% of their mean size), and by at most 0.03."], "outcome": "The top is a saddle that was converged on DFT's forces, with a negative curvature along its mode. DFT relaxations from its two sides gave the structures before and after it. Those could stop at 0.05 eV/Å, so either may be a shelf and no true minimum.", "top_above_the_reactants_eV": {"r²SCAN+rVV10": 1.06, "optB88-vdW": 1.03, "RPBE": 0.88}, "rates": {"about": "By transition-state theory, at kT/h over the highest in free energy of the top and the two sides, with no tunnelling, diffusion or count of equivalent paths. Where two fragments meet, a constant is per site, and is to be multiplied by both coverages. The adsorbate's atoms vibrate harmonically on a rigid slab, with imaginary modes and those under 50 cm⁻¹ raised to that, which understates the entropy of what is loosely bound.", "°C": [200, 300, 400], "forward": {"rev-vdW-DF2_zero_point_change_to_the_top_eV": 0.01, "rev-vdW-DF2_prefactor_over_the_top_at_300_°C_per_s": "1.6e+13", "log10_rate_constant_per_s": {"rev-vdW-DF2": [2.4, 4.3, 5.7], "r²SCAN+rVV10": [1.7, 3.8, 5.2], "optB88-vdW": [2.0, 4.0, 5.4], "RPBE": [3.6, 5.3, 6.5], "range": [1.9, 1.5, 1.3], "range_without_RPBE": [0.7, 0.5, 0.5]}}}, "in_rev-vdW-DF2": {"apart": {"Mo(C2H5)Br3*": "Mo to 3 Mo; Br to 3 Mo (×2); Br to 2 Mo; C to 1 Mo", "H*": "H to 3 Mo", "C2H6*": "no bond to the slab"}, "along_the_path": {"before": {"eV_against_the_top_on_the_structures_mesh": -0.42, "parting_Mo1–C5_Å": 2.17, "forming_C5–H12_Å": 2.26, "bonded": "Mo to 4 Mo; Br to 2 Mo; Br to 3 Mo (×2); H to 2 Mo"}, "top": {"eV_against_the_top_on_the_structures_mesh": 0.0, "parting_Mo1–C5_Å": 2.3, "forming_C5–H12_Å": 1.41, "bonded": "Mo to 4 Mo; Br to 2 Mo; Br to 3 Mo (×2)"}, "after": {"eV_against_the_top_on_the_structures_mesh": -0.72, "parting_Mo1–C5_Å": 3.35, "forming_C5–H12_Å": 1.1, "bonded": "Mo to 4 Mo; Br to 3 Mo (×3)"}}, "at_the_top": {"bonds_to_the_slab_Å": {"Mo1–Mo(s)": [2.62, 2.69, 2.72, 3.43], "Br2–Mo(s)": [2.74, 2.75], "Br3–Mo(s)": [2.74, 2.82, 2.85], "Br4–Mo(s)": [2.77, 2.8, 2.92]}, "own_bonds_Å": {"Mo1–Br2": 2.74, "Mo1–Br3": 2.75, "Mo1–Br4": 2.66, "Mo1–C5": 2.3, "Mo1–C8": 2.55, "C5–C8": 1.53, "Mo1–H11": 2.08, "C8–H11": 1.14, "Mo1–H12": 1.83}, "bader_charge_e": -1.17, "bader_charges_e": {"Mo1": 0.59, "Br2": -0.54, "Br3": -0.53, "Br4": -0.53, "C5": -0.18, "C8": -0.02}, "work_function_eV": {"clean": 4.84, "with_it": 3.72}, "d_band_centre_of_the_bonded_atoms_when_clean_eV": -0.21, "largest_move_of_a_slab_atom_Å": 0.12, "wavenumbers_cm-1": "776i 43 55 65 71 76 90 108 116 118 124 131 134 168 178 194 209 299 358 540 807 967 984 1022 1146 1184 1355 1393 1418 1500 1652 2542 2963 2972 3017 3039", "structure_Å": "Mo1 0.00 0.00 2.11; Br2 0.12 2.72 2.42; Br3 2.75 -0.06 2.26; Br4 -2.65 -0.09 2.32; C5 0.15 -1.94 3.33; H6 1.09 -2.52 3.27; H7 -0.70 -2.64 3.40; C8 0.15 -0.93 4.47; H9 -0.71 -1.06 5.14; H10 1.08 -0.96 5.05; H11 0.07 0.17 4.17; H12 -0.02 -1.82 1.94; Mo(s) -1.34 -1.20 0.11; Mo(s) -2.33 1.42 0.03; Mo(s) 1.34 -1.17 0.04; Mo(s) 0.48 1.49 0.00; Mo(s) -0.52 4.02 0.08; Mo(s) 4.11 -1.18 0.06; Mo(s) 3.18 1.45 0.02; Mo(s) -4.13 -1.13 0.03"}}, "notes": ["MoBr3* has no energy, as it relaxed to MoBr* + 2 Br*.", "Past the top further bonds part, to give MoBr2* + C2H6* + Br*, so the path doesn't end at the equation's products, and any backward rate follows only from detailed balance."], "run_times": ["a search for a fragment's poses with the learned potential PET-MAD (75 atoms): 496 s on 16 vCPUs (Intel Xeon).", "a search for a step's saddles with the learned potential PET-MAD (76 atoms): 1,187 s on 16 vCPUs (AMD EPYC).", "rev-vdW-DF2 search for a saddle and its ends in our DFT code, with the learned potential PET-MAD choosing the steps, 2 runs (76 atoms): 644 to 2,527 s each on 16 vCPUs (AMD EPYC, Intel Xeon).", "rev-vdW-DF2 relaxation of a slab in our DFT code (64 atoms): 29 s on 16 vCPUs (AMD EPYC).", "rev-vdW-DF2 single point on a slab in our DFT code, with a search for lower electronic states, 3 runs (64 to 76 atoms): 20 to 304 s each on 16 vCPUs (AMD EPYC).", "r²SCAN+rVV10 single point on a slab in our DFT code, with a search for lower electronic states, 2 runs (64 to 76 atoms): 161 to 166 s each on 16 vCPUs (AMD EPYC).", "optB88-vdW single point on a slab in our DFT code, with a search for lower electronic states, 2 runs (64 to 76 atoms): 41 to 77 s each on 16 vCPUs (AMD EPYC, Intel Xeon).", "RPBE single point on a slab in our DFT code, with a search for lower electronic states, 2 runs (64 to 76 atoms): 39 to 45 s each on 16 vCPUs (AMD EPYC).", "searches for saddles and their ends with a learned potential, and not DFT (76 atoms): 18 s on one shared H100.", "rev-vdW-DF2 force constants of an adsorbate by finite differences in our DFT code, 2 runs (76 atoms): 829 to 1,332 s each on 16 vCPUs (AMD EPYC, Intel Xeon)."]}